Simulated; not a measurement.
{"formula": "BiGeF5", "space_group": "P1", "property": "spin–orbit splittings at the band edges", "method": {"name": "r²SCAN with spin–orbit coupling", "program": "dft", "known_error": "In our tests on 11 semiconductors with no atom heavier than tellurium, r²SCAN's split-off energies were typically 5% under the measured ones (in Carrier and Wei, arXiv:cond-mat/0403409), while its gaps are usually too narrow, and its spin splittings have had only one test against measurement (Sakano et al., arXiv:1205.3005)."}, "notes": ["The bands, and so the gap, were made self-consistent with spin–orbit coupling, with no atom moved.", "Coordinates of k are in the reciprocal axes of the conventional cell.", "The remaining notes are on the crystal's structure and ground state.", "Without spin–orbit coupling, the gap in r²SCAN of a compound of Pb, Bi or Po can be far wider than the real one, as it is in PbTe and Bi₂Te₃.", "With spin–orbit coupling a gap in r²SCAN is usually too narrow, so it needn't be nearer the real one than the gap without."], "caution": "The crystal's structure or ground state is in some doubt; see the notes after the results.", "structure": {"cell": {"a": 4.938, "b": 6.8, "c": 7.163, "alpha": 97.31, "beta": 107.9, "gamma": 93.8}, "sites": [["Bi", "1a", 0, 0, 0], ["Bi", "1a", 0.4874, 0.4942, 0.0231], ["Ge", "1a", 0.1819, 0.736, 0.4634], ["Ge", "1a", 0.7424, 0.2378, 0.561], ["F", "1a", 0.0941, 0.2777, 0.7887], ["F", "1a", 0.1046, 0.9684, 0.3376], ["F", "1a", 0.0682, 0.8384, 0.6738], ["F", "1a", 0.1177, 0.6597, 0.0518], ["F", "1a", 0.3078, 0.3032, 0.1862], ["F", "1a", 0.5937, 0.4268, 0.6988], ["F", "1a", 0.6308, 0.0429, 0.6954], ["F", "1a", 0.6102, 0.8367, 0.9966], ["F", "1a", 0.7506, 0.2293, 0.0717], ["F", "1a", 0.7841, 0.6256, 0.3326]], "relaxed_in": "r²SCAN", "starting_structure": "a calculated one from the Alexandria database"}, "values": {"r²SCAN_gap_without_the_coupling_eV": 4.53, "r²SCAN_gap_with_the_coupling_eV": 3.51, "valence_top_at": "zone-boundary point k = (0, 0, 0.5)", "conduction_bottom_at": "near k = (−0.38, 0.48, 0.42)", "valence_spin_splitting_meV": 0, "valence_spin_splitting_coefficient_α_eV_Å": "under 0.05", "conduction_spin_splitting_meV": 260, "conduction_spin_splitting_coefficient_α_eV_Å": 0.94}, "ground_state": {"method": "r²SCAN", "program": "dft", "energy_above_hull_meV_per_atom": 47, "magnetic_order": "none"}, "notes_on_the_results": {"notes": ["Without the coupling, neither edge is a threefold level that lies clear of the other bands, so no split-off energy is given.", "Spins at the valence edge: the band's two branches lie within 1 meV of each other. Near the zone-boundary point k = (0, 0, 0.5) they have no splitting that is linear in k, or one with a coefficient under 0.05 eV Å. The fit gives about 0.042, which is too small to be resolved here.", "Spins at the conduction edge: the band's two branches lie 260 meV apart. The edge lies 0.162 Å⁻¹ from the zone-boundary point k = (−0.5, 0.5, 0.5), where time reversal makes them meet, and 70 meV lower than the band there. Near that point they part by 2αk, with a linear coefficient α of 0.94 eV Å roughly along [3 −2 −1], 0.50 roughly along [3 3 1], and 0.09 at right angles to both. The spins keep mostly to one axis, roughly along [1 1 0]. Their component along it makes up 99% of their squared length, with each direction of k weighted by its splitting squared. But the spin–orbit field that splits the branches keeps less to one axis than the spins do, since they follow it more fully along some axes than along others. The field's share, which is the largest α² over the sum of α² along α's three principal axes, is 78%, and counts as the overall share. Rashba's pattern makes up 53% of the spins' squared length, with the same weights.", "The remaining notes are on the crystal's structure and ground state.", "The crystal's relaxation moved far from the starting structure."]}, "run_times": {"this_property": ["r²SCAN+SOC single point with band energies (14 atoms, 45 k-points, with a search for the band edges over many further k-points): 66 s on 16 vCPUs (AMD EPYC)."]}}